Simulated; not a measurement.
{"formula": "BaCaCdSb2", "space_group": "Cmc2_1", "property": "lattice thermal conductivity", "of": {"temperature_K": 300}, "method": {"name": "the phonons' Boltzmann equation with three-phonon, four-phonon and isotope scattering, and wave-like tunnelling between branches, on forces from r²SCAN+rVV10", "program": "The DFT code, phono3py 4.13 and FourPhonon 1.3, with our own scripts for the force constants", "known_error": "In our test of r²SCAN near 300 K on 44 crystals that are bonded in three dimensions, it lay typically 13% above single crystals' measured values and 50% above polycrystals', and one in ten was off by a factor of 2."}, "notes": ["The crystal is taken as perfectly ordered, and any mixing of its elements on one kind of site, as in a solid solution, would usually lower the conductivity, and greatly if their masses differ widely.", "The conductivity is a mean over directions, for the perfect lattice as it is at 0 K, whether or not that survives to this temperature.", "The force constants were fitted to the forces in 142 randomly displaced supercells, with Born charges found by perturbation theory with r²SCAN.", "The strongest bonds set the cubic forces' share, which says little of a loosely held atom.", "The carriers' medians are weighted by the heat that each mode carries, and that of the free path needn't be the product of the other two. These medians follow whichever modes still carry the heat, so more scattering can raise them.", "Branches are counted from the lowest at each wavevector.", "The phonons' mesh has 810 wavevectors, and a listed mode's share of the heat is that of all its equivalent wavevectors together. The modes nearest Γ also stand for the longer waves that the mesh misses, so their shares, and those of the lowest frequencies, depend on the mesh.", "Tunnelling between branches is in the conductivity, and is left out of the shares of the heat and of the medians.", "An element's sites are numbered in the order in which the structure lists them.", "Wavevectors q are in the reciprocal axes of the conventional cell. After ≡ comes the shortest equivalent one.", "The values leave out spin–orbit coupling.", "The remaining notes are on the crystal's structure and ground state.", "Without spin–orbit coupling, a narrow gap in r²SCAN+rVV10 of a compound of Sb, Te, Hg or Tl can be too wide as well as too narrow.", "With spin–orbit coupling a gap in r²SCAN+rVV10 is usually too narrow, so it needn't be nearer the real one than the gap without."], "structure": {"cell": {"a": 4.733, "b": 18.704, "c": 7.415}, "sites": [["Ba", "4a", 0, 0.1978, 0], ["Ca", "4a", 0, 0.0206, 0.3007], ["Cd", "4a", 0, 0.406, 0.132], ["Sb", "4a", 0, 0.1663, 0.5169], ["Sb", "4a", 0, 0.4413, 0.5195]], "relaxed_in": "r²SCAN+rVV10", "starting_structure": "a calculated one from the Open Quantum Materials Database"}, "values": {"conductivity_W_per_m_K": 1.7, "conductivity_by_axis_W_per_m_K": {"a": 2.2, "b": 1.5, "c": 1.3}, "isotopically_pure_conductivity_W_per_m_K": 1.7, "conductivity_in_100_nm_grains_W_per_m_K": 1.2, "conductivity_by_axis_within_one_100_nm_grain_W_per_m_K": {"a": 1.6, "b": 1.1, "c": 1.0}, "frequency_below_which_heat_is_carried_in_100_nm_grains_cm-1": {"50%": 45, "90%": 108}, "percent_of_heat_by_the_lowest_three_branches_in_100_nm_grains": 56, "lattice_thermal_diffusivity_mm2_per_s": 1.4, "isochoric_heat_capacity_MJ_per_m3_K": 1.23, "heat_carriers": {"median_free_path_nm": 24, "median_speed_km_per_s": 1.7, "median_lifetime_ps": 12, "percent_of_heat_capacity_that_carries_half_the_heat": 1.3}, "frequency_below_which_heat_is_carried_cm-1": {"50%": 36, "90%": 98}, "percent_of_heat_by_frequency_cm-1": {"0 to 20": 22, "20 to 40": 34, "40 to 60": 19, "60 to 80": 7, "80 to 100": 9, "100 to 120": 3, "120 to 140": 1, "140 to 160": 1, "over 160": 4}, "percent_of_heat_by_branch": {"1": 22, "2": 20, "3": 25, "4": 5, "5": 3, "6": 3, "7 to 30": 23}, "modes_that_carry_the_most_heat": [{"branch": 3, "at": "q = (1/15, 0, 0)", "equivalent_wavevectors": 2, "frequency_cm-1": 18, "speed_km_per_s": 3.8, "lifetime_ps": 98, "percent_of_heat": 4.5}, {"branch": 3, "at": "q = (1/15, 1/3, 1/9)", "equivalent_wavevectors": 8, "frequency_cm-1": 33, "speed_km_per_s": 3.6, "lifetime_ps": 16, "percent_of_heat": 2.4}, {"branch": 3, "at": "q = (0, 1/3, 1/9)", "equivalent_wavevectors": 4, "frequency_cm-1": 25, "speed_km_per_s": 3.1, "lifetime_ps": 35, "percent_of_heat": 2.3}, {"branch": 3, "at": "q = (1/15, 0, 1/9)", "equivalent_wavevectors": 4, "frequency_cm-1": 24, "speed_km_per_s": 3.5, "lifetime_ps": 30, "percent_of_heat": 2.1}, {"branch": 3, "at": "q = (0, 1/3, 0)", "equivalent_wavevectors": 2, "frequency_cm-1": 21, "speed_km_per_s": 3.5, "lifetime_ps": 39, "percent_of_heat": 2.0}, {"branch": 1, "at": "q = (1/15, 1/3, 1/9)", "equivalent_wavevectors": 8, "frequency_cm-1": 18, "speed_km_per_s": 1.9, "lifetime_ps": 45, "percent_of_heat": 1.9}, {"branch": 2, "at": "q = (1/15, 1/3, 0)", "equivalent_wavevectors": 4, "frequency_cm-1": 15, "speed_km_per_s": 1.9, "lifetime_ps": 71, "percent_of_heat": 1.6}, {"branch": 1, "at": "q = (1/15, 0, 0)", "equivalent_wavevectors": 2, "frequency_cm-1": 10, "speed_km_per_s": 2.1, "lifetime_ps": 110, "percent_of_heat": 1.5}], "heat_capacity_weighted_anharmonic_linewidth_percent_of_frequency": 1.6, "cubic_forces_at_classical_thermal_displacements_percent_of_harmonic": 20, "four_phonon_percent_of_heat_carrying_phonons_scattering": 8, "tunnelling_percent_of_conductivity": 5}, "ground_state": {"method": "r²SCAN+rVV10", "program": "dft", "energy_above_hull_meV_per_atom": 0, "magnetic_order": "none"}, "notes_on_the_results": {"notes": ["The conductivity would be 9% higher without four-phonon scattering, and 1% lower in the relaxation-time approximation.", "Our own correction for the longest sound waves, which phono3py's mesh samples poorly, gives 11% of the conductivity.", "The grains' walls are taken to scatter every phonon. The conductivity in grains includes 0.09 W/(m K) of tunnelling, which was calculated again with the walls' scattering added to the modes' widths. The values by axis within one grain include tunnelling.", "Tunnelling isn't calculated again for the mean values without four-phonon scattering and with one isotope of each element, but is held at 0.08 W/(m K).", "By the fitted force constants, the lowest optical mode at Γ is 52 cm⁻¹, moving the atoms mostly along b, with 40% of its kinetic energy on Cd, 34% on Sb (17% on Sb1 and 17% on Sb2) and 23% on Ba; and the lowest mode of the waves that double the cell, at the zone-boundary point q = (1, 0, 0) ≡ (0, 1, 0), is 25 cm⁻¹, moving the atoms mostly along c, with 52% of its kinetic energy on Sb (31% on Sb2 and 21% on Sb1) and 33% on Cd. Under 40 cm⁻¹ the fit can be off by tens of cm⁻¹, and can hide a weak instability. A mode can be low because its atoms are heavy, so these shares needn't show which atom is held most loosely.", "A separate calculation of its harmonic spectrum, by frozen waves, found no imaginary mode at its own wavevectors."]}, "run_times": {"this_property": ["Drawing of randomly displaced supercells: 1 s on 4 vCPUs (AMD EPYC).", "r²SCAN+rVV10 single point, 146 runs: from 5 s (30 atoms, 8 k-points) to 47 s (50 atoms, 2×2×2 k-mesh) on 16 vCPUs, summing to 35 min.", "r²SCAN DFPT permittivity and Born charges with their ground state (10 atoms, 80 k-points, 270-point k-mesh for the density and further k-points of its own for the field's response): 4.1 min on 16 vCPUs (Intel Xeon).", "phono3py and FourPhonon, phonon Boltzmann transport with three-phonon scattering and randomly sampled four-phonon processes, after a fit of force constants to given forces (10 atoms, 810 three-phonon q-points): 3.5 min on 16 vCPUs (AMD EPYC).", "Together these used 11 vCPU-hours."]}}